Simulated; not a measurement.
{"formula": "HfRuSn", "space_group": "P-62m", "property": "plasma frequency and Fermi velocity", "method": {"name": "r²SCAN", "program": "The DFT code and BoltzTraP2 26.3.1", "known_error": "In our tests on 28 metals, its plasma frequencies missed the measured ones by 13% in the median and were mostly too high, most of all in the magnets Fe and FeSn, at 1.7 and 2.6 times the measured."}, "notes": ["BoltzTraP2 interpolated the bands from 285 irreducible k-points. The sums over the Fermi surface are at 300 K, without spin–orbit coupling. The plasma frequency is Drude's, unscreened. All electrons are taken to have one mean free path λ, which isn't calculated. Correlations that make electrons heavier are left out."], "values": {"plasma_frequency_eV": 1.27, "rms_fermi_velocity_1e5_m_per_s": 2.09, "resistivity_times_mean_free_path_1e-16_ohm_m2": 79.1, "lowest_plasma_frequency_eV": 1.23, "highest_plasma_frequency_eV": 1.34, "resistivity_times_mean_free_path_along_best_axis_1e-16_ohm_m2": 73.7, "resistivity_times_mean_free_path_along_worst_axis_1e-16_ohm_m2": 82.1}, "structure": {"cell": {"a": 7.613, "c": 3.298}, "sites": [["Hf", "3f", 0.388, 0, 0], ["Ru", "1a", 0, 0, 0], ["Ru", "2d", "1/3", "2/3", 0.5], ["Sn", "3g", 0.7191, 0, 0.5]], "relaxed_in": "r²SCAN", "starting_structure": "a calculated one from the Alexandria database"}, "ground_state": {"method": "r²SCAN", "program": "dft", "energy_above_hull_meV_per_atom": 35, "magnetic_order": "none"}, "notes_on_the_results": {"notes": ["The plasma frequency is 1.23 eV in the ab plane and 1.34 along c, with a root mean square of 1.27. On their own k-mesh, these sums have 0.26 states per eV and atom at the Fermi level.", "The resistivity times λ is 82.1 × 10⁻¹⁶ Ω m² in the ab plane and 73.7 along c, with a harmonic mean of 79.1."]}, "run_times": {"this_property": ["r²SCAN single point with band energies, 2 runs (9 atoms, 300 k-points): 28 s (bands at 56 k-points) and 41 s (bands at 132 k-points) on 4 vCPUs (Intel Xeon).", "r²SCAN single point with band energies, 3 runs (9 atoms, 300 k-points): from 33 s (bands at 285 k-points) to 48 s (bands at 320 k-points) on 16 vCPUs (Intel Xeon), summing to 2.0 min.", "BoltzTraP2, band interpolation and Boltzmann transport, 3 runs (9 atoms, 4 bands): from 2 s (56 irreducible k-points) to 2 s (285 irreducible k-points) on 4 vCPUs (AMD EPYC), summing to 6 s.", "Together these used 37 vCPU-minutes."]}}